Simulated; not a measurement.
{"title": "Diffusion of Be through ZrB₂, by Zr vacancies", "series": ["Be in conducting borides, oxides and phosphides, on a metal's site", "Guests in ZrB₂, on the Zr site"], "method": "Plane-wave PAW DFT in our DFT code, in a neutral periodic cell of the ideal crystal, of fixed size, at 0 K, with no zero-point energy or spin–orbit coupling. The learned potential PET-OMat-S 1.0 proposed starting structures, and gives none of the values. r²SCAN relaxed them with quicker settings: a 2×2×2 k-mesh, a smearing of 0.2 eV, coarser grids, larger cores for a host's late metals, and plane waves that fade out around 390 eV. r²SCAN's energies are single points at those structures, on a 5×5×5 mesh (interpolated from a coarser one) with that cutoff at 390 eV and a search for lower electronic and magnetic states, and are extrapolated from a smearing of 0.1 eV to none. PBEsol, RPBE and optB86b-vdW gave single points on the coarse mesh, with spin only where r²SCAN has moments and with those structures stretched to each one's own lattice, and take r²SCAN's correction for the mesh.", "search": "The potential found 24 forms and tried 176 paths between them. r²SCAN then made 20 relaxations, screened the saddles that could matter by single points, and made 14 climbing-image elastic bands, from bent starts. No saddle's vibrations were calculated. The search allows one vacancy, within 5.8 Å of the guest, and at most one host atom on a wrong site, so it leaves out clusters of vacancies. This is diffusion through the perfect lattice, while in a real film grain boundaries are often much faster.", "definitions": "The migration barrier is the highest saddle of the lowest path found on which the guest can travel without end, over the defect's lowest form. The pair has to travel as a whole, so the vacancy must also get round the guest, or leave it and come back. A binding energy is positive where the two attract. The activation energies are the highest saddle over the lone guest on its site, with and without the cost of making the vacancy, and hold at low temperature while few guests are paired. But where a vacancy costs less than the binding energy, most guests on these sites are paired in equilibrium, so the one with equilibrium vacancies counts from the pair, and equals the migration barrier. Clusters aren't allowed for. A guest that prefers another sort of site has to pay that difference too. A removed host atom goes to a reservoir at either of two limits. Each is where the host meets that pure element (hexagonal close-packed Zr; α-rhombohedral B) or, if that comes first, where the other element's vacancies cost nothing. Each method has its own limits, which are named as in r²SCAN. These are outer bounds, which ignore antisites, the host's other compounds and any that the guest would form. A relaxation volume is by how much the defect would swell the crystal at a fixed shape (which the bulk modulus also assumes), and directions are on the conventional cell's three axes.", "known_errors": "Against measurements, the main method's activation energies with equilibrium vacancies, taken at a pure element's chemical potential or midway between the two and not at these records' narrower limits, were 51% off on average (2.25 eV, and at worst 101% too high, for Mo in MoSi₂) for 10 cases in TiC, ZrC, NbC, NiAl, MoSi₂, TiSi₂, CoSi₂ and TiN, and 9 were too high. That misses our mark for the values. The other functionals erred alike. The cell's size and the search's limits explain a part. The rest, which wasn't tested, is probably that real samples are off stoichiometry, and diffuse by clusters of defects or along boundaries. So diffusion in a real film may be many decades faster. The barrier wasn't checked apart from the other terms. In tests, a final mesh 1.6 times as dense moved 9 barriers by 0.01 eV on average (0.4% of their size, and 0.03 eV at most), and 21 vacancies' formation energies by 0.03 eV on average (1.4% of their size, and 0.13 eV at most). Cells of twice the size moved 14 barriers by 0.09 eV on average (3.0% of their size, and 0.39 eV at most), and 12 vacancies' formation energies by 0.07 eV on average (2.3% of their size, and 0.29 eV at most). VASP in our DFT code's place moved 7 barriers by 0.01 eV on average (0.3% of their size, and 0.02 eV at most), and 4 vacancies' formation energies by 0.01 eV on average (0.3% of their size, and 0.02 eV at most). The search can miss a lower path or form. Of 53 routes that a test searched again, twice as hard and with other potentials, 4 ended with a saddle or a resting form over 0.1 eV lower, and 2 with one that much higher, by up to 23% of the barrier. Binding energies are less sure in proportion. The denser mesh moved 7 of them by 0.03 eV on average (9% of their size, and 0.06 eV at most), and the larger cells moved 10 by 0.04 eV (10%, and 0.14 eV at most).", "doubts": ["Some of these results are doubtful; see the notes after them."], "host": {"name": "ZrB₂", "structure": "AlB₂ type", "space_group": "P6/mmm (191)", "r²SCAN lattice constants, Å": [3.168, 3.168, 3.551], "r²SCAN bulk modulus, GPa": 243, "supercell": "192 sites, at least 12.67 Å from their images", "formation energy, eV per atom": {"r²SCAN": -1.07, "PBEsol": -1.08, "RPBE": -1.0, "optB86b-vdW": -1.05}, "r²SCAN mean Bader charges, e": {"Zr": 1.65, "B": -0.83}, "r²SCAN chemical potentials, in eV from the pure elements'": {"Zr-rich": {"Zr": 0.0, "B": -1.6}, "B-rich": {"Zr": -3.2, "B": 0.0}}}, "values": {"migration barrier, eV": {"r²SCAN": 4.45, "PBEsol": 4.47, "RPBE": 4.29, "optB86b-vdW": 4.42}, "vacancy's formation energy, eV": {"against pure Zr": {"r²SCAN": 5.22, "PBEsol": 5.71, "RPBE": 5.01, "optB86b-vdW": 5.39}, "Zr-rich": {"r²SCAN": 5.22, "PBEsol": 5.71, "RPBE": 5.01, "optB86b-vdW": 5.39}, "B-rich": {"r²SCAN": 2.02, "PBEsol": 2.47, "RPBE": 2.02, "optB86b-vdW": 2.24}}, "activation energy with equilibrium vacancies, eV": {"Zr-rich": {"r²SCAN": 9.51, "PBEsol": 10.15, "RPBE": 9.16, "optB86b-vdW": 9.66}, "B-rich": {"r²SCAN": 6.31, "PBEsol": 6.9, "RPBE": 6.17, "optB86b-vdW": 6.5}}, "binding energy of the lowest pair, eV": {"r²SCAN": 0.16, "PBEsol": 0.03, "RPBE": 0.14, "optB86b-vdW": 0.15}, "activation energy at a fixed concentration of vacancies, eV": {"r²SCAN": 4.29, "PBEsol": 4.44, "RPBE": 4.15, "optB86b-vdW": 4.26}, "the path's highest hop that moves the guest": {"in which": "the guest moves 1.72 Å", "its top over the lowest pair, eV": {"r²SCAN": 0.64, "PBEsol": 0.44, "RPBE": 0.56, "optB86b-vdW": 0.54}}, "directions": "That barrier is for travel within the (0 0 1) plane or any equivalent. No way in all three dimensions was established. A vacancy that goes further than 5.8 Å from the guest wasn't tried, and might open more directions at that barrier.", "agreement": "r²SCAN, PBEsol, RPBE and optB86b-vdW put the migration barrier from 4.29 to 4.47 eV, a spread of 4% of r²SCAN's value."}, "rates": {"about": "Each is log₁₀ of a rate in s⁻¹, as ν exp(−E/kT) with that functional's energy. ν is 4.7 THz, the frequency in a sine-shaped well of the limiting hop's r²SCAN height, length and mass. That leaves out the entropy and the number of equivalent hops, which can add two or more decades, and an error of 0.1 eV is 0.75 decades at 400 °C.", "one pair's passages over the highest saddle": {"100 °C": {"r²SCAN": -47.4, "PBEsol": -47.7, "RPBE": -45.2, "optB86b-vdW": -47.0}, "400 °C": {"r²SCAN": -20.6, "PBEsol": -20.8, "RPBE": -19.4, "optB86b-vdW": -20.4}, "800 °C": {"r²SCAN": -8.2, "PBEsol": -8.3, "RPBE": -7.5, "optB86b-vdW": -8.1}}}, "the lowest form, in r²SCAN": {"form": "The guest lies off the sites, 1.58 Å from the nearest. Empty sites: Zr (1.6 Å from the guest), Zr (1.6 Å from the guest).", "guest's nearest atoms' distances, Å": {"B": [1.96, 1.96, 1.96, 1.96]}, "guest's Bader charge, e": 1.6, "guest's Bader volume, Å³": 2.6, "guest's moment, μB": 0.0, "relaxation volume, Å³": -6.0, "atoms around the guest (x y z from it, Å)": "B 0.78 0.45 1.74; B -0.78 -0.45 1.74; B 0.78 0.45 -1.74; B -0.78 -0.45 -1.74; Zr 2.33 1.35 0.00; Zr -2.33 -1.35 0.00; B 2.35 -0.47 1.77; B -0.77 -2.28 1.77; B 2.35 -0.47 -1.77; B -0.77 -2.28 -1.77; B 0.77 2.28 1.77; B -2.35 0.48 1.77; B 0.77 2.28 -1.77; B -2.35 0.48 -1.77"}, "the highest saddle, in r²SCAN": {"on a hop in which": "an atom of Zr moves 3.03 Å", "that atom's nearest atoms' distances, Å": {"B": [2.16, 2.16, 2.46, 2.46, 2.61, 2.61, 2.62, 2.62], "Be": [2.79]}, "guest's nearest atoms' distances, Å": {"B": [2.08, 2.08, 2.34, 2.34, 2.35, 2.35], "Zr": [2.59, 2.6]}, "guest's Bader charge, e": 1.44, "guest's Bader volume, Å³": 3.4, "guest's moment, μB": 0.0, "relaxation volume, Å³": -3.3, "atoms around the guest (x y z from it, Å)": "B -0.97 0.56 1.76; B -0.97 0.56 -1.76; B -0.93 -1.23 1.76; B -0.93 -1.23 -1.76; B 0.61 1.43 1.76; B 0.61 1.43 -1.76; Zr -2.57 -0.35 0.00; Zr -0.98 2.41 0.00; Zr 2.43 -1.37 0.00; B 0.68 -2.14 1.80; B 0.68 -2.14 -1.80; B 2.20 0.49 1.81; B 2.20 0.49 -1.81; Zr -0.84 -3.01 0.00; Zr 2.19 2.24 0.00; B 2.21 -1.27 2.14; B 2.21 -1.27 -2.15; B -2.56 1.48 1.77; B -2.56 1.48 -1.77"}, "path": {"about": "Energies here are r²SCAN's with the quicker settings, over form A, which is the lowest with the final ones. These hops can be repeated without end, and each round advances the guest by 1.58 Å along [1 0 0] on average.", "forms": {"A": {"energy, eV": 0.0, "form": "The guest lies off the sites, 1.58 Å from the nearest. Empty sites: Zr (1.6 Å from the guest), Zr (1.6 Å from the guest)."}, "B": {"energy, eV": 0.54, "form": "The guest lies off the sites, 0.78 Å from the nearest. Empty sites: Zr (0.8 Å from the guest), Zr (3.2 Å from the guest)."}}, "hops": [{"from": "A", "to": "B", "in which": "the guest moves 1.72 Å", "top, eV": 0.63}, {"from": "B", "to": "B", "in which": "an atom of Zr moves 3.03 Å", "top, eV": 4.44}, {"from": "B", "to": "A", "in which": "the guest moves 1.72 Å", "top, eV": 0.63}]}, "notes_on_the_results": {"doubts": ["A host atom's hop limits the path, and atoms can take wrong sites well under its top. Cycles with two host atoms on wrong sites weren't tried, so the barrier is an upper bound."]}, "run_times": ["r²SCAN relaxation of the perfect supercell, in our DFT code (192 atoms): 78 s on 16 vCPUs (AMD EPYC).", "r²SCAN single points at the full cutoff, on the fine mesh with a search for lower electronic states, and on the coarse mesh, in our DFT code, 2 runs (191 to 192 atoms): 706 to 953 s each on 16 vCPUs (AMD EPYC, Intel Xeon).", "single points in PBEsol, RPBE, optB86b-vdW, in our DFT code, 2 runs (191 to 192 atoms): 275 to 293 s each on 8 vCPUs (AMD EPYC, Intel Xeon).", "relaxations of a reference crystal or molecule in each functional, in our DFT code, 8 runs (2 to 36 atoms): 5 to 49 s each on 8 vCPUs (AMD EPYC).", "a search for forms and paths with the learned potential PET-OMat-S 1.0, which only proposes structures (191 atoms): 3,437 s on 8 vCPUs (AMD EPYC).", "a stretch of the search for the lowest path, which is many r²SCAN relaxations and elastic bands, in our DFT code (191 atoms): 474 s on one H100.", "r²SCAN single points at the full cutoff, on the fine mesh with a search for lower electronic states, and on the coarse mesh, in our DFT code, 4 runs (191 to 192 atoms): 30 to 38 s each on one H100.", "single points in PBEsol, RPBE, optB86b-vdW, in our DFT code, 2 runs (191 to 192 atoms): 16 to 19 s each on one H100.", "a search for single sites' forms with the learned potential PET-OMat-S 1.0, which only proposes structures, 2 runs (191 to 192 atoms): 191 to 496 s each on 4 vCPUs (AMD EPYC, Intel Xeon).", "r²SCAN relaxations of one site, in our DFT code, 2 runs (191 to 192 atoms): 77 to 141 s each on 8 vCPUs (AMD EPYC, AMD EPYC 9755)."]}